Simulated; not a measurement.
{"formula": "PdScTeO6", "space_group": "P4_2nm", "property": "surface energy and work function", "of": {"face": "(1 1 0)", "termination": "O, with 2 O at 0.15 Å beneath it as cut"}, "method": {"name": "r²SCAN on a slab", "program": "dft"}, "notes": ["The cut breaks 3.2 Pd–O (2.08 Å), 3.2 Sc–O (2.09 Å) and 3.2 Te–O (1.94 Å) bonds per nm², for the two new faces together.", "The slab is bare and stoichiometric. A learned potential (PET-OMat) chose its cut and starting positions, from which r²SCAN relaxed it.", "The values leave out spin–orbit coupling.", "The remaining notes are on the crystal's structure and ground state.", "Without a U, r²SCAN can turn an insulating oxide or halide with moments into a metal.", "r²SCAN can give a metal moments that are too large, or that the real one lacks, and can choose the wrong order."], "caution": "Some of these results are doubtful; see the notes after them.", "values": {"surface_energy_J_per_m2": null, "work_function_eV": null}, "structure": {"cell": {"a": 4.727, "c": 9.415}, "sites": [["Pd", "2a", 0, 0, 0], ["Sc", "2a", 0, 0, 0.3268], ["Te", "2a", 0, 0, 0.6641], ["O", "4c", 0.188, 0.188, 0.8203], ["O", "4c", 0.1884, 0.1884, 0.5077], ["O", "4c", 0.2101, 0.2101, 0.1671]], "relaxed_in": "r²SCAN", "starting_structure": "a calculated one from the Alexandria database", "slab": {"atoms": 72, "thickness_A": 13.4, "surface_cell": {"a": 6.68, "b": 9.41, "gamma": 90.0}}}, "ground_state": {"method": "r²SCAN", "program": "dft", "energy_above_hull_meV_per_atom": 52, "magnetic_order": "ferromagnetic", "kind_of_order_is_decided_in_this_method": false}, "notes_on_the_results": {"notes": ["Those differ slightly, which adds to the error of any difference between the runs, and can by itself fail a check.", "The slab, or the cell that it's set against, may not have kept the crystal's state of spins and orbitals. So its figures are unreliable, and none is given as a value.", "The remaining notes are on the crystal's structure and ground state.", "The magnetic order is undecided, since the lowest states are too close to rank with confidence."], "on_the_method": {"known_error": "None applies, since it gives no value."}}, "run_times": {"this_property": ["The learned potential PET-OMat, first guess at the structure, which DFT may not use (18 atoms): 10 s on 4 vCPUs (AMD EPYC).", "The learned potential PET-OMat, screening and relaxations of candidate slabs, 3 runs (at most 96 atoms): from 2.1 min (1 face) to 5.7 min (12 faces) on 16 vCPUs (AMD EPYC), summing to 10 min.", "r²SCAN relaxation in a fixed cell, 3 runs (spin-polarised, cell with vacuum): from 4.4 min (36 atoms, 64 k-points, 8 steps) to 7.6 min (54 atoms, 32 k-points, 8 steps) on 16 vCPUs (Intel Xeon), summing to 18 min.", "r²SCAN single point, 5 runs (spin-polarised): from 76 s (18 atoms, 1,008 k-points) to 4.5 min (72 atoms, 54 k-points, cell with vacuum) on 16 vCPUs, summing to 10 min.", "r²SCAN single point (54 atoms, 72 k-points, spin-polarised, cell with vacuum): 20 min on 16 vCPUs (AMD EPYC).", "r²SCAN single point with band energies (54 atoms, 72 k-points, bands at 22 k-points, spin-polarised, cell with vacuum): 37 min on 16 vCPUs (Intel Xeon).", "Together these used 26 vCPU-hours.", "These runs were for 3 cuts of its faces together."]}}